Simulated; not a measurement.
{"formula": "Li2HfBr6", "space_group": "P-31m", "property": "one free layer's structure and bands, and the energy to peel it off the crystal", "method": {"name": "r²SCAN+rVV10, with HSE06 for the gap that is marked so", "program": "dft", "known_error": "In our tests its exfoliation energies lay within the wide scatter of measurements for three crystals and 35% under the one measurement for a fourth, the gaps of 11 monolayers were on average a fifth narrower than tunnelling spectra give on a substrate (which itself narrows them), and the ionisation energies of three dichalcogenides were within 0.15 eV of the usual values on a substrate, so that with the narrow gaps their affinities came out 0.4 to 0.6 eV too large, while wide-gap BN's ionisation energy was 1.5 eV too small. Those tests were all without HSE06."}, "notes": ["The layer's other figures leave out spin–orbit coupling.", "The shortest contact between the crystal's layers is Br–Br.", "The layer was relaxed with about 14 Å of vacuum between its images, keeping its symmetry, and wasn't tested for distortions or unstable vibrations. Its cell is converged to about 0.3% by its stress, with any steps made between relaxations in fixed cells.", "The space group and the ground state are the bulk crystal's, as are the sizes of the errors in the later notes, though their warnings about the method hold for the layer too.", "The remaining notes are on the crystal's structure and ground state.", "The gap of a halide in r²SCAN+rVV10 is typically 25 to 35% too narrow, by our tests.", "With spin–orbit coupling a gap in r²SCAN+rVV10 is usually too narrow, so it needn't be nearer the real one than the gap without."], "caution": "Some of these results are doubtful; see the notes after them.", "values": {"exfoliation_energy_meV_per_Å2": 11.9, "exfoliation_energy_meV_per_atom": 50, "exfoliation_energy_from_a_better_stacking_meV_per_Å2": 12.1, "layer_band_gap_eV": 3.76, "layer_gap_is_direct": false, "layer_least_direct_gap_eV": 3.88, "layer_valence_top_at": "Γ", "layer_conduction_bottom_at": "M", "layer_band_gap_hse06_eV": 4.51, "layer_band_gap_with_spin_orbit_eV": 3.53, "layer_ionisation_energy_eV": 7.61, "layer_electron_affinity_eV": 3.84, "layer_magnetic_order": "none", "layer_thickness_between_outermost_nuclei_Å": 3.02, "layer_strain_when_freed_percent": 0.3, "layer_spacing_in_the_crystal_Å": 6.25, "shortest_contact_between_layers_Å": 3.87}, "structure": {"free_layer": {"layer_group_in_its_standard_setting": "p-31m", "cell": {"a": 6.649, "b": 6.649, "gamma": 120.0}, "columns": ["element", "x", "y", "height_Å"], "atoms": [["Li", 0.3333, 0.6667, 0.0], ["Li", 0.6667, 0.3333, 0.0], ["Hf", 0.0, 0.0, 0.0], ["Br", 0.0, 0.3211, -1.509], ["Br", 0.3211, 0.0, -1.509], ["Br", 0.6789, 0.6789, -1.509], ["Br", 0.0, 0.6789, 1.509], ["Br", 0.3211, 0.3211, 1.509], ["Br", 0.6789, 0.0, 1.509]], "relaxed_in": "r²SCAN+rVV10"}, "bulk_crystal": {"cell": {"a": 6.632, "c": 6.248}, "sites": [["Li", "2c", "1/3", "2/3", 0], ["Hf", "1a", 0, 0, 0], ["Br", "6k", 0.322, 0, 0.2414]], "relaxed_in": "r²SCAN+rVV10", "starting_structure": "a calculated one, made by putting other elements into a structure from the Materials Project or the Crystallography Open Database and relaxing it with the learned potential PET-OMat"}}, "ground_state": {"method": "r²SCAN+rVV10", "program": "dft", "energy_above_hull_meV_per_atom": 0, "magnetic_order": "none"}, "notes_on_the_results": {"notes": ["By an estimate from runs of rigid layers, the crystal would gain 0.2 meV/Å² by sliding its layers to another stacking.", "Where the edges lie is less sure than the gap, since other valleys may come close.", "In HSE06, by the DFT code, at the same positions and without spin–orbit coupling, the layer's gap is 4.51 eV, indirect by 0.13 eV. The crystal's gap in HSE06 is 4.34 eV.", "In the DFT code's r²SCAN+rVV10, the layer's gap is 3.53 eV with spin–orbit coupling and 3.76 eV without."]}, "run_times": {"this_property": ["r²SCAN+rVV10 single point, 8 runs (9 atoms): from 5 s to 10 s (both of those: 80 k-points) on 4 vCPUs (AMD EPYC), summing to 57 s.", "r²SCAN+rVV10 relaxation in a fixed cell, 3 runs (9 atoms, 16 k-points, cell with vacuum): from 9 s (4 steps) to 17 s (3 steps) on 4 vCPUs (AMD EPYC), summing to 41 s.", "r²SCAN+rVV10 single point with band energies, 4 runs (9 atoms, 16 k-points, cell with vacuum): from 9 s (bands at 22 k-points) to 14 s (bands at 18 k-points) on 4 vCPUs (AMD EPYC), summing to 43 s.", "HSE06 single point with band energies, 2 runs (9 atoms): 13 s (3×3×3 k-mesh, bands at 4 k-points) and 30 s (12 k-points, bands at 5 k-points, cell with vacuum) on 16 vCPUs (AMD EPYC).", "r²SCAN+rVV10+SOC single point with band energies, 2 runs (9 atoms, 12 k-points, cell with vacuum): 10 s (bands at 7 k-points) and 12 s (with a search for the band edges over many further k-points) on 16 vCPUs (AMD EPYC).", "Together these used 27 vCPU-minutes."]}}